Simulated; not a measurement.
{"formula": "ZnS", "space_group": "P3m1", "property": "orbital make-up of the electronic states", "method": {"name": "r²SCAN, with Löwdin's projections of the states", "program": "our DFT code", "known_error": "In our tests on 61 crystals, our DFT code and VASP agreed within 0.05 eV on a centre and 1 point on a share nine times in ten, but another choice of orbitals often changes a share by 10 to 60% of itself, and typically moves a centre by 0.1 eV, or by 0.3 for an early metal's d and 0.7 for a metal's p."}, "notes": ["Our DFT code projects the states on free atoms' orbitals, made orthogonal by Löwdin's method, and our own script averages over energy, so counts and shares are approximate.", "A shell's centre is the mean energy of the middle 80% of its filled states, over all its element's atoms, and its marks are the means around their 10% and 90% points. Its count includes its share of the bonds, so a formally empty shell has one too.", "In our tests against measurement (in arXiv:1505.05245 and arXiv:2007.11150), r²SCAN put the d states of Zn and Cd 1.6 to 3.2 eV too high.", "Energies are from the valence-band top, and states are counted down to −17 eV. A shell may have gaps between its marks, so its centre is a mean and needn't be a level. Weight in a distant band can pull a mark far out, and the centre too.", "The shares of the highest filled and the lowest empty state are means over any states that are degenerate with them. Those within 0.3 eV can differ, since a flatter band nearby can outweigh that state.", "The remaining notes are on the crystal's structure and ground state.", "The gap in r²SCAN is typically 20 to 30% too narrow, by our tests."], "caution": "Some of these results are doubtful; see the notes after them.", "structure": {"cell": {"a": 3.811, "c": 74.723}, "sites": [["Zn", "1a", 0, 0, 0], ["Zn", "1a", 0, 0, 0.0834], ["Zn", "1a", 0, 0, 0.2083], ["Zn", "1a", 0, 0, 0.2918], ["Zn", "1a", 0, 0, 0.4167], ["Zn", "1a", 0, 0, 0.5001], ["Zn", "1a", 0, 0, 0.6251], ["Zn", "1a", 0, 0, 0.75], ["Zn", "1a", 0, 0, 0.875], ["Zn", "1b", "1/3", "2/3", 0.0417], ["Zn", "1b", "1/3", "2/3", 0.1667], ["Zn", "1b", "1/3", "2/3", 0.3334], ["Zn", "1b", "1/3", "2/3", 0.4584], ["Zn", "1b", "1/3", "2/3", 0.5834], ["Zn", "1b", "1/3", "2/3", 0.7083], ["Zn", "1b", "1/3", "2/3", 0.7918], ["Zn", "1b", "1/3", "2/3", 0.9167], ["Zn", "1c", "2/3", "1/3", 0.1251], ["Zn", "1c", "2/3", "1/3", 0.25], ["Zn", "1c", "2/3", "1/3", 0.375], ["Zn", "1c", "2/3", "1/3", 0.5418], ["Zn", "1c", "2/3", "1/3", 0.6667], ["Zn", "1c", "2/3", "1/3", 0.8334], ["Zn", "1c", "2/3", "1/3", 0.9584], ["S", "1a", 0, 0, 0.0312], ["S", "1a", 0, 0, 0.1146], ["S", "1a", 0, 0, 0.2396], ["S", "1a", 0, 0, 0.323], ["S", "1a", 0, 0, 0.4479], ["S", "1a", 0, 0, 0.5313], ["S", "1a", 0, 0, 0.6563], ["S", "1a", 0, 0, 0.7813], ["S", "1a", 0, 0, 0.9063], ["S", "1b", "1/3", "2/3", 0.073], ["S", "1b", "1/3", "2/3", 0.1979], ["S", "1b", "1/3", "2/3", 0.3646], ["S", "1b", "1/3", "2/3", 0.4897], ["S", "1b", "1/3", "2/3", 0.6146], ["S", "1b", "1/3", "2/3", 0.7396], ["S", "1b", "1/3", "2/3", 0.823], ["S", "1b", "1/3", "2/3", 0.9479], ["S", "1c", "2/3", "1/3", 0.1563], ["S", "1c", "2/3", "1/3", 0.2813], ["S", "1c", "2/3", "1/3", 0.4063], ["S", "1c", "2/3", "1/3", 0.573], ["S", "1c", "2/3", "1/3", 0.6979], ["S", "1c", "2/3", "1/3", 0.8646], ["S", "1c", "2/3", "1/3", 0.9896]], "relaxed_in": "r²SCAN", "starting_structure": "a calculated one from the Materials Project"}, "values": {"filled_shells": {"Zn 3d": {"electrons_per_atom": 10.0, "centre_eV": -6.13, "lower_mark_eV": -6.5, "upper_mark_eV": -5.2}, "S 3p": {"electrons_per_atom": 5.2, "centre_eV": -2.62, "lower_mark_eV": -5.8, "upper_mark_eV": -0.8}}, "shares_within_0.3_eV_of_the_valence_band_top_percent": {"S 3p": 88, "Zn 3d": 10, "the rest": 2}, "shares_within_0.3_eV_of_the_conduction_band_bottom_percent": {"S 3p": 5, "the rest": 95}, "shares_of_the_highest_filled_state_percent": {"S 3p": 89, "Zn 3d": 10, "the rest": 1}, "shares_of_the_lowest_empty_state_percent": {"the rest": 100}}, "ground_state": {"method": "r²SCAN", "program": "our DFT code", "energy_above_hull_meV_per_atom": 0, "magnetic_order": "none"}, "notes_on_the_results": {"notes": ["The rest of the states lies in shells that aren't named, such as most elements' outer s, or in no orbital, as between the atoms. At the conduction-band bottom it is so large that the named shells are a poor description. Most metals' empty p shells aren't projected on, so their neighbours' counts and shares take in part of that weight."]}, "run_times": {"this_property": ["Our DFT code, r²SCAN single point with density of states (48 atoms, 192 k-points, 867-point k-mesh for the density of states): 7.7 min on 16 vCPUs (AMD EPYC)."]}}